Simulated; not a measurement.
{"formula": "Cs3Sb2", "space_group": "C2/c", "property": "plasma frequency and Fermi velocity", "method": {"name": "r²SCAN+rVV10", "program": "The DFT code and BoltzTraP2 26.3.1", "known_error": "In our tests on 28 metals, its plasma frequencies missed the measured ones by 13% in the median and were mostly too high, most of all in the magnets Fe and FeSn, at 1.7 and 2.6 times the measured."}, "notes": ["BoltzTraP2 interpolated the bands from 953 irreducible k-points. The sums over the Fermi surface are at 300 K, without spin–orbit coupling. The plasma frequency is Drude's, unscreened. All electrons are taken to have one mean free path λ, which isn't calculated. Correlations that make electrons heavier are left out.", "These are the figures of the magnetic order that is given, and can change much with that order."], "caution": "The crystal's structure or ground state is in some doubt; see the notes after the results.", "values": {"plasma_frequency_eV": 0.67, "rms_fermi_velocity_1e5_m_per_s": 1.16, "resistivity_times_mean_free_path_1e-16_ohm_m2": 135, "lowest_plasma_frequency_eV": 0.51, "highest_plasma_frequency_eV": 0.81, "resistivity_times_mean_free_path_along_best_axis_1e-16_ohm_m2": 93.7, "resistivity_times_mean_free_path_along_worst_axis_1e-16_ohm_m2": 221, "spin_polarisation_of_current_percent": -100}, "structure": {"cell": {"a": 9.866, "b": 10.001, "c": 10.027, "beta": 103.63}, "sites": [["Cs", "4e", 0, 0.1641, 0.25], ["Cs", "8f", 0.2148, 0.4533, 0.988], ["Sb", "8f", 0.0919, 0.2191, 0.6644]], "relaxed_in": "r²SCAN+rVV10", "starting_structure": "a calculated one, made by putting other elements into a structure from the Materials Project or the Crystallography Open Database and relaxing it with the learned potential PET-OMat"}, "ground_state": {"method": "r²SCAN+rVV10", "program": "dft", "energy_above_hull_meV_per_atom": 21, "magnetic_order": "ferromagnetic", "kind_of_order_is_decided_in_this_method": false}, "notes_on_the_results": {"notes": ["The plasma frequency is 0.81 eV at 10° from c, 0.64 along b and 0.51 at 10° from the normal to the bc plane, with a root mean square of 0.67.", "The resistivity times λ is 93.7 × 10⁻¹⁶ Ω m² at 10° from c, 143 along b and 221 at 10° from the normal to the bc plane, with a harmonic mean of 135.", "The mean plasma frequency is 0.01 eV for the majority spin and 0.67 eV for the minority spin, which add in squares. In these sums the two spins have 0.00 and 0.61 states per eV and atom. With one relaxation time, the current's spin polarisation is 100%, in favour of the minority spin.", "The remaining notes are on the crystal's structure and ground state.", "The magnetic order is undecided, since a rougher run with opposed spins, which are slight within the atomic spheres, ended near or below parallel spins and wasn't followed up. DFT often gives a metal weak moments that the real one lacks, so this one's may not be real."]}, "run_times": {"this_property": ["r²SCAN+rVV10 single point with band energies, 7 runs (10 atoms, 196 k-points, spin-polarised): from 53 s (bands at 320 k-points) to 3.1 min (bands at 953 k-points) on 16 vCPUs, summing to 10 min.", "BoltzTraP2, band interpolation and Boltzmann transport, 4 runs (10 atoms, 7 bands): from 3 s (54 irreducible k-points) to 5 s (953 irreducible k-points) on 4 vCPUs (AMD EPYC), summing to 15 s.", "Together these used 2.7 vCPU-hours."]}}